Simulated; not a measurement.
{"formula": "LaPt2CuZn", "space_group": "I-4m2", "property": "plasma frequency and Fermi velocity", "method": {"name": "r²SCAN", "program": "The DFT code and BoltzTraP2 26.3.1", "known_error": "In our tests on 28 metals, its plasma frequencies missed the measured ones by 13% in the median and were mostly too high, most of all in the magnets Fe and FeSn, at 1.7 and 2.6 times the measured."}, "notes": ["BoltzTraP2 interpolated the bands from 1237 irreducible k-points. The sums over the Fermi surface are at 300 K, without spin–orbit coupling. The plasma frequency is Drude's, unscreened. All electrons are taken to have one mean free path λ, which isn't calculated. Correlations that make electrons heavier are left out."], "structure": {"cell": {"a": 4.025, "c": 11.692}, "sites": [["La", "2a", 0, 0, 0], ["Pt", "4e", 0, 0, 0.3855], ["Cu", "2c", 0, 0.5, 0.25], ["Zn", "2d", 0, 0.5, 0.75]], "relaxed_in": "r²SCAN", "starting_structure": "a calculated one from the Alexandria database"}, "values": {"plasma_frequency_eV": 4.39, "rms_fermi_velocity_1e5_m_per_s": 5.58, "resistivity_times_mean_free_path_1e-16_ohm_m2": 15.4, "lowest_plasma_frequency_eV": 3.75, "highest_plasma_frequency_eV": 4.68, "resistivity_times_mean_free_path_along_best_axis_1e-16_ohm_m2": 14.2, "resistivity_times_mean_free_path_along_worst_axis_1e-16_ohm_m2": 18.5}, "ground_state": {"method": "r²SCAN", "program": "dft", "energy_above_hull_meV_per_atom": 56, "magnetic_order": "none"}, "notes_on_the_results": {"notes": ["The plasma frequency is 4.68 eV in the ab plane and 3.75 along c, with a root mean square of 4.39. On their own k-mesh, these sums have 0.45 states per eV and atom at the Fermi level.", "The resistivity times λ is 14.2 × 10⁻¹⁶ Ω m² in the ab plane and 18.5 along c, with a harmonic mean of 15.4."]}, "run_times": {"this_property": ["r²SCAN single point with band energies, 5 runs (5 atoms, 512 k-points): from 17 s (bands at 87 k-points) to 31 s (bands at 320 k-points) on 4 vCPUs (AMD EPYC), summing to 2.1 min.", "r²SCAN single point with band energies, 2 runs (5 atoms, 512 k-points): 15 s (bands at 525 k-points) and 18 s (bands at 1,237 k-points) on 16 vCPUs (AMD EPYC).", "BoltzTraP2, band interpolation and Boltzmann transport, 4 runs (5 atoms): from 12 s (5 bands, 87 irreducible k-points) to 31 s (5 bands, 1,237 irreducible k-points) on 4 vCPUs (Intel Xeon), summing to 75 s.", "Together these used 22 vCPU-minutes."]}}